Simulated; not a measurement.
{"film": "amorphous InGaZnO₄ (cooled at 270 K/ps)", "defect": "one added H", "method": "Plane-wave PAW DFT in VASP 6.6.1, with the potentials In_d, Ga_d_GW, Zn, O and H, at 450 eV, in a periodic amorphous cell of about 72 metal atoms, made self-consistent at the one k-point (¼, ¼, ¼). Each run begins with a rough one in PBEsol, which in a charged cell gives a BRMIX warning, as it starts from neutral atoms. Every run is a single point at a structure that r²SCAN relaxed in our DFT code, in a cell that a learned potential had quenched. A defect's structure is a minimum from a search about one site. It needn't be the lowest there, nor its charge the stable one. The cell has one defect for about 100 O, and a uniform background cancels any charge. Its O are matched to the perfect film's by the least movement, which also names any vacant site, and a distance from the defect is from the nearest of that site and its H. r²SCAN and LAK are meta-GGAs, and HSE06 is a screened hybrid. A quadrupole coupling, as NMR sees it, is C_Q = eQV_zz/h, where V_zz is the largest principal value in size of the electric field gradient at the nucleus, with the atoms at rest and no spin. η is that tensor's asymmetry, from 0 to 1, and near 1 the sign of C_Q means little. Q is 2.85783 for ²H, −25.58 for ¹⁷O, 772 for ¹¹⁵In, 107 for ⁷¹Ga and 122 for ⁶⁷Zn, in mb (Pyykkö, Mol. Phys. 116, 1328, 2018), the last good to 8%. The cores are frozen, so their polarisation is left out. The atoms described are any H, any hydroxyl's O, the nearest metal to any H on metal and, where electrons are trapped, the nearby metal or pair of metals whose spheres gain most s electrons in r²SCAN. Beside an H, those must also match the metals that hold the electrons in our DFT code. If that leaves no O or no metal, the most changed one is added, which is that within 4 Å whose 1s level the defect moves most, up or down. In, Ga and Zn count as bonded to O within 2.65, 2.35 and 2.5 Å, and to H within 2.45, 2.2 and 2.25, and H to O within 1.3.", "film's_making": "The film is modelled by 8 cubic, periodic and stoichiometric cells of 168 atoms, with no surface and no hydrogen of their own. A learned potential cooled each from a melt, at 270 K/ps from 1,900 to 700 K, at no pressure. r²SCAN relaxed the cells to zero pressure, though a cube keeps a shear stress of about 1 GPa, and aged them: it put a vacancy (neutral, and +2) or a proton at each O, or a hydride beside each metal atom, relaxed, undid that and relaxed again, and kept any form that was over 0.04 eV lower with no O–O or metal–metal bond. A wider search can still find lower ones. A sputtered or ALD film isn't made so, and its structure may differ.", "known_errors": "Against PySCF's r²SCAN with all electrons in 11 small molecules, the gradients at In, Ga and Zn were on average 10 to 12% too small with the usual potentials, and 2 to 4% with semicore ones, which free the next s and p shells. With either they were about 4% too small at O, and 3% too large at H. In four cells of amorphous InGaZnO₄, semicore potentials raised In's by 10%, Ga's by 9% and Zn's by 4%. No value here is corrected for that. In five defects' cells with the usual potentials, a cutoff of 600 eV or four k-points moved an element's in r²SCAN by under 1% on average. No larger cell was tried, and no second code has repeated a film.", "lab_check": "Against seven measured couplings of Zn, Ga and O in crystalline oxides and hydroxides, r²SCAN's median miss was 20%, which misses our bar of 15%, LAK's 20% and HSE06's 18%. r²SCAN's were 20 to 26% too small at three Ga, 43% at the one Zn, and up to 17% too large at three O. With semicore potentials, which we tried afterwards, its median miss was 18%. We found none at In or H, or in a film.", "series": "Quadrupole couplings: added H atoms in amorphous InGaZnO₄ (cooled at 270 K/ps)", "cell": {"name": "cell 2, site 107", "atoms_with_no_defect": "In24 Ga24 Zn24 O96", "side_Å": 13.05, "film's_density_g/cm³": 5.75}, "charge": "−1", "hydrogen_is": "H on metal", "atoms_within_4_Å_of_the_defect_or_described_below,_by_their_numbers_in_this_cell,_xyz_in_Å": "H 168: 0.00 0.00 0.00; In 14: 1.34 1.08 -0.13; O 96: -2.15 1.20 1.38; O 75: -1.38 2.05 -1.57; O 144: 1.19 1.90 1.91; O 110: 1.47 -1.51 2.14; O 107: 2.10 0.66 -2.07; Zn 68: 0.89 0.18 2.90; O 106: -1.28 -1.88 -2.10; Ga 29: -2.05 2.51 0.11; O 99: 3.26 0.49 0.58; Zn 71: -0.97 -0.32 -3.27; Zn 49: -3.34 -0.13 0.89; O 159: 1.18 3.28 -0.77; In 9: 3.30 -1.49 1.09; O 113: 3.18 -1.92 -1.02; O 121: -3.79 -0.32 -0.97; Ga 39: -3.08 -1.91 -1.61; O 137: -1.37 -2.99 2.24", "about_this_form": ["This form came from a search for H on metal, which usually isn't the lowest at this charge: in r²SCAN a hydroxyl beside a metal–metal bond is often lower."], "nuclei": [{"nucleus": "²H of atom 168", "is": "an H on metal", "neighbours_(and_how_many_O_each_metal_has)": "In at 1.72 Å (4 O); nearest O at 2.83 and 2.93 Å", "C_Q_MHz": {"r²SCAN": 0.061, "LAK": 0.064, "HSE06": 0.062}, "η": {"r²SCAN": 0.02, "LAK": 0.02, "HSE06": 0.02}}, {"nucleus": "¹⁷O of atom 107", "is": "the most changed O within 4 Å", "neighbours_(and_how_many_O_each_metal_has)": "Ga at 1.84 Å (4 O), Ga at 1.90 Å (5 O), In at 2.13 Å (4 O)", "from_the_defect_Å": 3.03, "in_the_perfect_film": "Ga at 1.84 Å (4 O), Ga at 1.97 Å (5 O), In at 2.06 Å (5 O)", "moved_from_there_Å": 0.19, "in_the_perfect_film_in_r²SCAN": {"C_Q_MHz": 5.6, "η": 0.39}, "C_Q_MHz": {"r²SCAN": 6.39, "LAK": 6.03, "HSE06": 6.6}, "η": {"r²SCAN": 0.17, "LAK": 0.18, "HSE06": 0.16}}, {"nucleus": "¹¹⁵In of atom 14", "is": "the nearest metal to an H on metal", "neighbours": "O at 2.13, 2.13, 2.20 and 2.30 Å; H at 1.72 Å; nearest metal Zn at 3.19 Å", "from_the_defect_Å": 1.72, "in_the_perfect_film": "O at 2.06, 2.08, 2.14, 2.20 and 2.27 Å; nearest metal Ga at 3.16 Å", "moved_from_there_Å": 0.37, "in_the_perfect_film_in_r²SCAN": {"C_Q_MHz": 420, "η": 0.56}, "C_Q_MHz": {"r²SCAN": -353, "LAK": -344, "HSE06": -366}, "η": {"r²SCAN": 0.83, "LAK": 0.84, "HSE06": 0.84}}], "other_atoms_within_4_Å": {"columns": "the atom (and its neighbours), its distance from the defect in Å, C_Q in MHz in the perfect film in r²SCAN, the same here in r²SCAN, LAK and HSE06, and η here in r²SCAN", "rows": ["O 96 (GaZn2) 2.83 4.43 4.75 4.39 4.90 0.28", "O 75 (InGa2) 2.93 3.59 3.85 3.60 4.00 0.33", "O 144 (InGaZn) 2.95 -4.42 3.41 3.25 3.51 0.83", "O 110 (In2Zn) 3.00 5.47 5.95 5.51 6.19 0.16", "Zn 68 (4 O) 3.04 -21.5 -19.8 -20.0 -20.9 0.76", "O 106 (Ga2Zn) 3.10 5.36 5.46 5.03 5.65 0.39", "Ga 29 (4 O) 3.24 9.4 14.7 14.7 15.3 0.48", "O 99 (In3) 3.35 5.44 5.35 5.05 5.58 0.19", "Zn 71 (3 O) 3.43 47.6 48.5 49.5 49.2 0.49", "Zn 49 (3 O) 3.46 53.2 55.8 56.7 56.3 0.30", "O 159 (InGa3) 3.57 2.57 2.39 2.31 2.43 0.43", "In 9 (5 O) 3.78 -186 -232 -231 -247 0.57", "O 113 (InGa2) 3.85 5.02 5.37 4.94 5.63 0.41", "O 121 (In2GaZn) 3.93 2.21 1.68 1.63 1.71 0.88", "Ga 39 (4 O) 3.96 16.0 13.7 13.6 14.0 0.54", "O 137 (In2Ga) 3.98 6.02 6.00 5.50 6.29 0.31"]}, "run_times": ["r²SCAN ground state, with core levels and field gradients, in VASP, 2 runs (168 to 169 atoms): 799 to 856 s each on 16 vCPUs (AMD EPYC).", "LAK ground state, with core levels and field gradients, in VASP (169 atoms): 760 s on 16 vCPUs (AMD EPYC).", "HSE06 ground state, with core levels and field gradients, in VASP (169 atoms): 4,099 s on 16 vCPUs (AMD EPYC)."]}